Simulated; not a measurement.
{"series": "Exchange of hydroxide, oxide or water for C₂H₅NO₂, to give Si(IV) with 2 × glycinate, at a net charge of q", "what_changes": "the net charge q, by protons", "about": "These values are gathered from the members' own records, and the series may have further members that aren't given here. A pair of members is compared in the methods that have both. The methods disagree on it if two put it in opposite orders, each by more than any stated margin, and it's otherwise too close to tell if one is within that margin. Signs are counted likewise. A percentage is null where the mean size is within the margin. Agreement between methods doesn't show that they're right.", "quantities": [{"quantity": "log₁₀ K of exchange, with 12 outer waters", "methods_and_checks": ["Single points in def2-TZVPD and SMD water, with any CCSD(T) in a local approximation (DLPNO) and near its basis limit, on B3LYP-D4's structures and vibrations of the lowest forms that a learned potential proposed, at 25 °C. Any CCSD(T) has ωB97M-V's outer waters. All methods share their arrangements, which scatter by about 6 kJ/mol a solute, so small differences between members may be chance. We found too few measured constants of this sort to check it. As a rough guide, this is the check of our binding constants. Against 553 binding constants that were measured, or follow from measured constants, ωB97M-V's values with 12 outer waters were 2.5 powers of ten off on average (50% of their mean size), with a mean error of +1.8."], "members": [{"member": "q = 0", "note": "[Si(C₂H₄NO₂)(OH)₃] + C₂H₅NO₂ ⇌ [Si(C₂H₄NO₂)₂(OH)₂] + H₂O.", "ωB97M-V": 1.2, "PBE0-D3(BJ)": 1.0, "r²SCAN-D4": -0.5, "CCSD(T)": 0.9}, {"member": "q = −1", "note": "[Si(C₂H₄NO₂)(OH)₄]⁻ + C₂H₅NO₂ ⇌ [Si(C₂H₄NO₂)₂(OH)₃]⁻ + H₂O.", "ωB97M-V": -4.8, "PBE0-D3(BJ)": -5.2, "r²SCAN-D4": -6.1, "CCSD(T)": -4.7}, {"member": "q = −2", "note": "[Si(C₂H₄NO₂)(OH)₅]²⁻ + C₂H₅NO₂ ⇌ [Si(C₂H₄NO₂)₂(OH)₄]²⁻ + H₂O.", "ωB97M-V": -0.9, "PBE0-D3(BJ)": -2.0, "r²SCAN-D4": -3.8, "CCSD(T)": -0.7}], "agreement": {"margin": 0.5, "all methods": {"on_each_member's_sign": {"agree": 2, "disagree": 0, "too_close_to_tell": 1}, "on_each_pair's_order": {"agree": 3, "disagree": 0}}, "PBE0-D3(BJ) against ωB97M-V": {"on_each_member's_sign": {"agree": 3, "disagree": 0}, "on_each_pair's_order": {"agree": 3, "disagree": 0}, "mean_difference": -0.567, "mean_absolute_difference_as_percent_of_the_mean_size": 24.6, "mean_absolute_difference_in_changes_between_members_as_percent_of_their_mean_size": 15.0}, "r²SCAN-D4 against ωB97M-V": {"on_each_member's_sign": {"agree": 2, "disagree": 0, "too_close_to_tell": 1}, "on_each_pair's_order": {"agree": 3, "disagree": 0}, "mean_difference": -1.97, "mean_absolute_difference_as_percent_of_the_mean_size": 85.5, "mean_absolute_difference_in_changes_between_members_as_percent_of_their_mean_size": 26.7}, "CCSD(T) against ωB97M-V": {"on_each_member's_sign": {"agree": 3, "disagree": 0}, "on_each_pair's_order": {"agree": 3, "disagree": 0}, "mean_difference": 0.0, "mean_absolute_difference_as_percent_of_the_mean_size": 8.7, "mean_absolute_difference_in_changes_between_members_as_percent_of_their_mean_size": 8.3}}}, {"quantity": "log₁₀ K of exchange, with no outer waters", "methods_and_checks": ["Single points in def2-TZVPD and SMD water, with any CCSD(T) in a local approximation (DLPNO) and near its basis limit, on B3LYP-D4's structures and vibrations of the lowest forms that a learned potential proposed, at 25 °C. Each species' form was chosen by ωB97M-V, allowing for outer waters, and so needn't be its lowest without them, or in another method. We found too few measured constants of this sort to check it. As a rough guide, this is the check of our binding constants. Against 553 binding constants that were measured, or follow from measured constants, ωB97M-V's values with no outer waters were 9.3 powers of ten off on average (185% of their mean size), with a mean error of +9.3."], "members": [{"member": "q = 0", "note": "[Si(C₂H₄NO₂)(OH)₃] + C₂H₅NO₂ ⇌ [Si(C₂H₄NO₂)₂(OH)₂] + H₂O.", "ωB97M-V": 1.5, "PBE0-D3(BJ)": 1.2, "r²SCAN-D4": 0.4, "LC-ωPBE-D3(BJ)": 2.4, "CCSD(T)": 1.2}, {"member": "q = −1", "note": "[Si(C₂H₄NO₂)(OH)₄]⁻ + C₂H₅NO₂ ⇌ [Si(C₂H₄NO₂)₂(OH)₃]⁻ + H₂O.", "ωB97M-V": -4.4, "PBE0-D3(BJ)": -3.4, "r²SCAN-D4": -4.2, "LC-ωPBE-D3(BJ)": -3.7, "CCSD(T)": -4.3}, {"member": "q = −2", "note": "[Si(C₂H₄NO₂)(OH)₅]²⁻ + C₂H₅NO₂ ⇌ [Si(C₂H₄NO₂)₂(OH)₄]²⁻ + H₂O.", "ωB97M-V": 2.5, "PBE0-D3(BJ)": 3.0, "r²SCAN-D4": 1.7, "LC-ωPBE-D3(BJ)": 3.3, "CCSD(T)": 2.8}], "agreement": {"margin": 0.5, "all methods": {"on_each_member's_sign": {"agree": 2, "disagree": 0, "too_close_to_tell": 1}, "on_each_pair's_order": {"agree": 3, "disagree": 0}}, "PBE0-D3(BJ) against ωB97M-V": {"on_each_member's_sign": {"agree": 3, "disagree": 0}, "on_each_pair's_order": {"agree": 3, "disagree": 0}, "mean_difference": 0.4, "mean_absolute_difference_as_percent_of_the_mean_size": 21.4, "mean_absolute_difference_in_changes_between_members_as_percent_of_their_mean_size": 18.8}, "r²SCAN-D4 against ωB97M-V": {"on_each_member's_sign": {"agree": 2, "disagree": 0, "too_close_to_tell": 1}, "on_each_pair's_order": {"agree": 3, "disagree": 0}, "mean_difference": -0.567, "mean_absolute_difference_as_percent_of_the_mean_size": 25.0, "mean_absolute_difference_in_changes_between_members_as_percent_of_their_mean_size": 18.8}, "LC-ωPBE-D3(BJ) against ωB97M-V": {"on_each_member's_sign": {"agree": 3, "disagree": 0}, "on_each_pair's_order": {"agree": 3, "disagree": 0}, "mean_difference": 0.8, "mean_absolute_difference_as_percent_of_the_mean_size": 28.6, "mean_absolute_difference_in_changes_between_members_as_percent_of_their_mean_size": 2.9}, "CCSD(T) against ωB97M-V": {"on_each_member's_sign": {"agree": 3, "disagree": 0}, "on_each_pair's_order": {"agree": 3, "disagree": 0}, "mean_difference": 0.0333, "mean_absolute_difference_as_percent_of_the_mean_size": 8.3, "mean_absolute_difference_in_changes_between_members_as_percent_of_their_mean_size": 8.7}}}, {"quantity": "the product's shortest bond from the centre to that ligand, in Å", "methods_and_checks": ["B3LYP-D4 in C-PCM water, with no outer waters. Each species' form was chosen by ωB97M-V, allowing for outer waters, and so needn't be its lowest without them, or in another method."], "members": [{"member": "q = 0", "note": "In [Si(C₂H₄NO₂)₂(OH)₂].", "B3LYP-D4": 1.829}, {"member": "q = −1", "note": "In [Si(C₂H₄NO₂)₂(OH)₃]⁻.", "B3LYP-D4": 1.977}, {"member": "q = −2", "note": "In [Si(C₂H₄NO₂)₂(OH)₄]²⁻.", "B3LYP-D4": 2.011}]}]}